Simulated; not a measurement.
{"fragment": "PtF4", "formula": "PtF4", "face": "PtSi(011)", "about": "Part of a network of reactions for the thermal atomic layer deposition of PtSi on itself. The slab was cut from the crystal at rev-vdW-DF2's lattice (a = 5.657, b = 3.626, c = 5.967 Å), and is 8.2 Å thick, with its lowest 50% of atoms held and Si outermost. In rev-vdW-DF2 it had the lowest surface energy of 37 endings of 9 low-index faces that aren't polar, each in its smallest cell, at chemical potentials midway between those of the film's equilibria with its two neighbouring solids. In rev-vdW-DF2's tests of this slab with Cl, CO and an adatom, a finer k-mesh than the energies' moved an energy of adsorption by up to 0.02 eV (1.4%), and more held layers by 0.11 eV (9.7%), where the percentages are of those energies' mean size.", "method": "Plane-wave PAW DFT. rev-vdW-DF2 made the structures and vibrations, from starts that learned potentials proposed, and r²SCAN+rVV10, optB88-vdW and RPBE are single points on those structures. optB88-vdW is close kin to rev-vdW-DF2, so their agreement shows little, and RPBE has no dispersion, so it binds large fragments too weakly. A star marks what is adsorbed. Each fragment is alone in its cell on a clean face, where a film that grows is crowded and rough. Energies are electronic, with no zero-point energy unless they say so. The slab is Pt48Si48, with its lowest 48 atoms held, in a cell of 1.58 nm² by 22.5 Å, with a dipole correction. Its k-mesh is 2×2 shifted for structures and 2×2 shifted for energies, which are extrapolated from a Gaussian smearing of 0.2 eV. Each energy had a search for lower electronic states. rev-vdW-DF2's also tested for a magnet, and the other methods have spin only where it found one. Free molecules and solids were relaxed in rev-vdW-DF2 too, in cells and meshes of their own, and each method has one cutoff for them and the slab. Atoms count as bonded within 1.22 times the sum of their covalent radii plus 0.1 Å, and hollows of different stacking aren't told apart. Wavenumbers are with the slab held still, so by the reduced mass the stretch of a bond to one of its atoms is too low, by up to about half where that atom is much the lighter.", "search": "The learned potential PET-MAD relaxed 64 starts, which were made by docking it at random sites. It then tried 32 changes to the lowest. Another learned potential relaxed 96 more starts. DFT relaxed 2 of the proposed structures.", "known_errors": ["Against 9 binding energies of H, O and small molecules on Ru, Rh and Ir, derived from measurements, the mean absolute error was 0.33 eV (29% of the mean size) in rev-vdW-DF2, 0.49 (43%) in r²SCAN+rVV10, 0.33 (29%) in optB88-vdW and 0.29 (25%) in RPBE. In rev-vdW-DF2, all of them were too strong. RPBE's error is mostly that of NH₃ and two alkanes, which it binds too weakly or not at all. In rev-vdW-DF2, 7 differences between them of over 0.2 eV (0.61 on average) were 25% off, and 100% had the right sign. So rev-vdW-DF2 missed our pass mark (0.2 eV and 25%, with differences under 50% off and 85% right in sign). Trends between faces are barely tested. No measured case had a halogen, a precursor or a large ligand, or was on Mo or a compound.", "In all 26 whole reactions that were checked against tabulated enthalpies (of metal halides, carbonyls and RuO₄), all four methods put the way from the gaseous precursor to the film too far uphill, by a mean 1.6 to 1.9 eV a molecule (47% to 57% of the mean size). Their spread doesn't show this error, and how it's shared among the steps is unknown.", "A random 75 early fragments were searched again, about three times as hard and from another seed. In rev-vdW-DF2 that found a state over 0.1 eV lower (3% of a mean formation energy) in 6 of them, by at most 0.8 eV. The larger ones among them had had about 50 to 65 starts on PET-MAD, where later ones have 112."], "first_starts_that_became_something_else_on_PET-MAD": {"Pt* + 4 F*": 14, "PtF2* + 2 F*": 14, "PtF* + 3 F*": 9, "PtF3* + F*": 3}, "adsorption_energy_eV": {"reaction": "PtF4(g) → PtF4*", "unpaired_electrons_in_the_gas": 2, "rev-vdW-DF2": -5.53, "r²SCAN+rVV10": -6.19, "optB88-vdW": -5.65, "RPBE": -4.48, "range": "1.71 eV, 31% of their mean size (0.66 eV without RPBE)", "signs": "agree"}, "formation_energy_eV": {"reaction": "Pt(solid) + 4 HF(g) → PtF4* + 2 H2(g)", "rev-vdW-DF2": 0.26, "r²SCAN+rVV10": -0.27, "optB88-vdW": -0.12, "RPBE": 0.93, "range": "1.20 eV, 304% of their mean size (0.53 eV without RPBE)", "signs": "differ"}, "desorption": {"about": "Whole, by detailed balance with an ideal gas, assuming that every collision sticks with no barrier, on 15 sites a nm². It may react sooner. The adsorbate's atoms vibrate harmonically on a rigid slab, with imaginary modes and those under 50 cm⁻¹ raised to that, which understates the entropy of what is loosely bound.", "°C": [200, 300, 400], "rev-vdW-DF2_zero_point_change_on_adsorbing_eV": 0.01, "free_energy_of_adsorption_at_10_Pa_eV": {"rev-vdW-DF2": [-4.22, -3.96, -3.7], "r²SCAN+rVV10": [-4.88, -4.62, -4.36], "optB88-vdW": [-4.34, -4.08, -3.83], "RPBE": [-3.17, -2.91, -2.65]}, "log10_rate_constant_per_s": {"rev-vdW-DF2": [-41.2, -31.2, -24.1], "r²SCAN+rVV10": [-48.3, -37.0, -29.0], "optB88-vdW": [-42.6, -32.3, -25.0], "RPBE": [-30.1, -21.9, -16.3], "range": [18.2, 15.1, 12.7], "range_without_RPBE": [7.1, 5.8, 4.9]}}, "in_rev-vdW-DF2": {"bonded": "Pt to 1 Pt; F to 1 Si (×2)", "bonds_to_the_slab_Å": {"Pt1–Pt(s)": [2.81], "F2–Si(s)": [1.7], "F4–Si(s)": [1.7]}, "own_bonds_Å": {"Pt1–F2": 2.18, "Pt1–F3": 1.91, "Pt1–F4": 2.2, "Pt1–F5": 1.91}, "bader_charge_e": -1.62, "bader_charges_e": {"Pt1": 1.06, "F2": -0.8, "F3": -0.54, "F4": -0.8, "F5": -0.54}, "work_function_eV": {"clean": 5.07, "with_it": 5.42}, "d_band_centre_of_the_bonded_atoms_when_clean_eV": -3.52, "largest_move_of_a_slab_atom_Å": 0.16, "wavenumbers_cm-1": "36 44 77 96 114 148 174 203 212 267 307 481 489 575 587", "poses_and_their_eV_above_it_on_the_structures_mesh": [["Pt to 1 Pt; F to 1 Si (×2)", 0.0], ["Pt to 1 Pt; F to 1 Si (×2)", 0.19]], "structure_Å": "Pt1 0.00 0.00 1.80; F2 1.82 1.16 1.51; F3 -1.62 -0.97 2.06; F4 0.96 -1.96 1.54; F5 -0.86 1.69 2.04; Pt(s) 0.24 -0.04 -1.00; Si(s) 2.21 1.18 -0.15; Si(s) 1.02 -2.21 -0.14"}, "run_times": ["a search for a fragment's poses with the learned potential PET-MAD (101 atoms): 409 s on 16 vCPUs (AMD EPYC).", "relaxations with a learned potential, and not DFT (101 atoms): 14 s on one shared H100.", "rev-vdW-DF2 relaxation of a slab, 3 runs (96 to 101 atoms): 43 to 447 s each on 16 vCPUs (AMD EPYC, Intel Xeon).", "rev-vdW-DF2 single point on a slab, with a search for lower electronic states, 3 runs (96 to 101 atoms): 43 to 395 s each on 16 vCPUs (AMD EPYC).", "r²SCAN+rVV10 single point on a slab, with a search for lower electronic states, 2 runs (96 to 101 atoms): 136 to 204 s each on 16 vCPUs (AMD EPYC).", "optB88-vdW single point on a slab, with a search for lower electronic states, 2 runs (96 to 101 atoms): 53 to 54 s each on 16 vCPUs (AMD EPYC).", "RPBE single point on a slab, with a search for lower electronic states, 2 runs (96 to 101 atoms): 28 to 36 s each on 16 vCPUs (AMD EPYC).", "rev-vdW-DF2 force constants of an adsorbate by finite differences in the DFT code (101 atoms): 1,227 s on 16 vCPUs (Intel Xeon)."]}